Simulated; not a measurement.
{"material": "Ia-3 La₂O₃(110) on Im-3m Mo(110)", "what": "A dielectric film's permittivity, and the inverse capacitance of its ideal interface, calculated in r²SCAN+rVV10", "check_against_measurements": "The interface capacitance from this method failed its check against measurements, so it is only an ideal, abrupt interface's and shouldn't be taken for a real device's. On six measured capacitors it did worse than guessing, being about 60 m²/F too low for two of amorphous Al₂O₃, for which sapphire stood in, and from 7 too low to 9 too high for the others. The permittivities were far better than guessing, but also missed the bars that were set beforehand: the static one through a few crystals with soft modes, and the electronic one narrowly.", "cell": {"method": "Both lattices are from r²SCAN+rVV10 in VASP, and the electrode is strained to fit the film. This is the pair's smallest fit, whose faces needn't be those that would grow. The learned potential PET-MAD, with D3's dispersion, relaxed 32 placings and chose the endings and how the two lie. r²SCAN+rVV10 in our DFT code then relaxed the stack to 0.01 eV/Å, within any symmetry that it nearly had, and with the electrode's last 3 Å held where that potential left it. The DFT runs have no spin. It wasn't searched for unstable modes, and nothing tests whether the two would react.", "film": {"bulk_lattice_lengths_A": [11.335, 11.335, 11.335], "atoms": 140, "thickness_between_outer_atoms_A": 26.4, "plane_at_the_interface_before_relaxing": "4 O and 3 La"}, "electrode": {"bulk_lattice_lengths_A": [3.149, 3.149, 3.149], "atoms": 60, "thickness_between_outer_atoms_A": 8.8, "plane_at_the_interface_before_relaxing": "12 Mo", "strain_in_the_plane": "+3.9% and +3.9%"}, "shortest_distance_across": "1.99 Å, from the electrode's Mo to the film's O"}, "definitions": "The permittivity is along the film's normal. For a film of thickness t, 1/C per area is t/(ε ε₀) plus this one interface's inverse capacitance, and a capacitor's other interface adds its own. t counts from where the film would begin if all its atoms had the density of its middle, and each Å by which that plane is moved into the film adds 11.29/ε m²/F. A negative value only means that the film acts thinner than t. The added oxide thickness is the same quantity in Å of SiO₂. The electrode's imperfect screening is included. A small part of that, the Fermi level's rise within its bands, was worked out from its levels outside the program. Here t counts from 1.06 Å above the electrode's highest atom. Our DFT code's own output counts t from the input's dielectric_boundary, midway between the two sides, and lacks that small part, so it prints another value.", "with_relaxed_ions": {"method": "r²SCAN+rVV10, on 3×3 k-points with 0.15 eV of Gaussian smearing. A charged sheet over the film draws in 3×10¹² holes per cm², and the values come from a straight line through the potential's change in the film. The ions relax in its field, at 0 K, with the film free along its normal and in shear but clamped in its plane. Constant forces cancel those that the first relaxation left. Electrons were tried first, with frozen ions, and gave no value.", "program": "Our DFT code (PAW, 500 eV)", "known_error": "The permittivity was a median of 4% from measurements at room temperature, on 39 crystals, but four of the five measured above 30 came out 18 to 110% too high. The inverse capacitance failed its check, and in trials on about 40 stacks a thicker film, a tighter relaxation or an electrode's finer k-mesh moved it by up to 0.8 m²/F, but for one that then fell into another structure.", "errors_from_the_lines_bend_and_any_leak_alone": {"permittivity": 0.2, "inverse_capacitance_m2_per_F": 0.09}, "static_permittivity": 16.7, "inverse_interface_capacitance_m2_per_F": -0.5, "added_oxide_thickness_A": -0.2}, "with_frozen_ions": {"method": "r²SCAN+rVV10, on 3×3 k-points with 0.15 eV of Gaussian smearing. A charged sheet over the film draws in 3×10¹² holes per cm², and the values come from a straight line through the potential's change in the film. The ions are frozen. Electrons were tried first, with frozen ions, and gave no value.", "program": "Our DFT code (PAW, 500 eV)", "known_error": "The permittivity was 5% too high on average, against 36 measured crystals. This inverse capacitance wasn't compared with measurements. A k-mesh twice as fine moved it by up to 0.3 m²/F on ten electrodes. VASP repeated it within 0.5 on five of the six stacks that had a value in both codes.", "errors_from_the_lines_bend_and_any_leak_alone": {"permittivity": 0.007, "inverse_capacitance_m2_per_F": 0.07}, "electronic_permittivity": 4.04, "inverse_interface_capacitance_m2_per_F": -2.5, "added_oxide_thickness_A": -0.9}, "bulk_crystal": {"method": "The dielectric response of the film's bulk crystal in r²SCAN+rVV10, along the film's normal, at 0 K and in a fixed cell", "program": "our DFT code", "known_error": "Against measurements, the electronic value was 5% too high on average (41 crystals). The static one was a median of 5% off (43), but up to 60% too high where a mode is soft, and over three times too high in rutile.", "pressure_at_this_lattice_GPa": 0.3, "static_permittivity": 16.6, "electronic_permittivity": 4.03}, "structure": {"about": "As relaxed above. The first 140 atoms are the film's.", "cell_in_the_plane_A": [[9.816, 0.0], [-3.272, 9.255]], "symbols": "La O O O La La O O O La O La O O La La O O La O La O O O La La O O O La O La O O La La O O La O La O O O La La O O O La O La O O La La O O La O La O O O La La O O O La O La O O La La O O La O La O O O La La O O O La O La O O La La O O La O La O O O La La O O O La O La O O La La O O La O La O O O La La O O O La O La O O La La O O La O Mo Mo Mo Mo Mo Mo Mo Mo Mo Mo Mo Mo Mo Mo Mo Mo Mo Mo Mo Mo Mo Mo Mo Mo Mo Mo Mo Mo Mo Mo Mo Mo Mo Mo Mo Mo Mo Mo Mo Mo Mo Mo Mo Mo Mo Mo Mo Mo Mo Mo Mo Mo Mo Mo Mo Mo Mo Mo Mo Mo", "positions_A": "8.35 0.95 43.01; 2.53 3.91 42.90; -1.02 5.55 42.98; 0.86 0.87 42.84; -1.90 7.79 42.80; 4.66 3.18 42.78; 0.32 8.10 42.51; 5.40 8.06 42.63; 6.05 1.33 42.69; 1.27 5.89 42.61; 5.67 4.54 41.27; 1.42 2.43 41.24; 8.72 2.23 41.15; 2.64 7.03 40.98; 1.64 9.22 40.99; 8.10 4.60 40.94; 3.82 2.18 40.89; -2.33 6.96 40.67; 4.99 6.80 40.67; 0.68 4.73 40.65; 5.04 3.31 39.10; 0.51 8.09 39.04; 1.02 1.34 39.08; 5.95 1.02 38.96; 8.32 1.41 38.90; 1.75 6.04 38.89; 5.44 8.30 38.83; 7.36 3.72 38.76; 4.11 5.50 38.73; -1.86 8.24 38.68; 0.83 4.61 37.20; 4.68 0.12 37.14; 4.01 2.53 37.11; 7.28 6.65 36.99; 1.58 2.31 36.91; 4.86 6.93 36.90; 2.44 7.22 36.81; 8.98 2.08 36.69; -1.51 4.49 36.67; 2.32 0.01 36.60; 1.77 5.64 35.12; 5.60 8.34 35.05; 5.60 0.88 35.03; 4.26 5.57 34.96; 4.67 3.19 34.88; -1.87 7.83 34.90; 7.04 3.60 34.82; 2.18 3.30 34.75; -0.60 5.79 34.74; 7.94 1.28 34.66; -0.83 9.18 33.19; 4.67 7.06 33.11; 2.18 6.88 33.09; -0.60 2.43 32.97; -1.69 4.62 32.89; 4.86 -0.01 32.88; 7.04 6.80 32.80; 4.26 2.35 32.67; 1.77 2.17 32.66; 7.28 0.06 32.58; -1.50 7.96 31.11; 7.04 3.45 31.03; 4.26 5.93 31.02; -0.60 5.63 30.95; 1.77 6.04 30.87; 8.32 1.41 30.88; 2.18 3.66 30.81; 0.85 8.35 30.73; 0.85 0.89 30.72; 4.67 3.59 30.64; 4.11 9.24 29.17; 7.95 4.75 29.10; -2.54 7.15 29.09; 4.01 2.01 28.95; 4.86 6.93 28.88; 1.59 2.31 28.87; -0.83 2.60 28.78; 2.44 6.70 28.65; 1.77 9.11 28.63; 5.60 4.62 28.56; 8.32 1.01 27.09; 2.33 3.72 27.02; -0.93 5.50 27.01; 0.99 0.94 26.94; -1.86 7.82 26.88; 4.68 3.19 26.85; 0.51 8.23 26.77; 5.45 7.92 26.73; 5.95 1.16 26.70; 1.41 5.91 26.62; 5.72 4.52 25.15; 1.40 2.44 25.10; 8.71 2.25 25.06; 2.68 7.06 24.94; 4.88 -0.01 24.83; -1.68 4.61 24.86; 3.78 2.17 24.74; -2.28 6.95 24.69; 5.05 6.78 24.65; 0.74 4.69 24.53; 5.06 3.32 23.06; 0.54 8.08 22.99; 0.97 1.33 23.04; 5.95 0.99 22.87; 8.33 1.41 22.83; 1.78 6.05 22.82; 5.46 8.29 22.83; 7.41 3.72 22.69; 4.12 5.52 22.70; -1.85 8.22 22.68; 0.87 4.64 21.10; 4.67 0.12 21.01; 4.08 2.52 21.00; 7.33 6.63 20.97; 1.64 2.32 20.92; 4.88 6.95 20.90; 2.45 7.23 20.67; 9.04 2.08 20.58; -1.46 4.48 20.62; 2.29 0.01 20.73; 1.83 5.62 18.97; 5.67 8.33 19.04; 5.79 0.94 18.95; 4.32 5.51 19.04; 4.75 3.21 18.78; -1.77 7.87 18.92; 7.18 3.64 18.67; 2.19 3.31 18.77; -0.55 5.81 18.67; 8.06 1.26 18.50; 2.92 0.14 17.95; 4.86 6.94 17.20; 2.46 6.75 16.78; -0.55 2.34 16.66; -1.56 4.70 16.87; 1.72 9.16 16.92; 7.21 7.16 16.66; 4.09 2.60 16.58; 1.81 1.93 16.96; 4.13 9.07 16.60; 4.83 0.16 6.00; 2.11 7.87 8.02; 4.83 0.16 10.19; 2.16 7.86 12.36; 4.81 0.16 14.19; 4.28 8.65 6.00; 4.83 7.10 8.02; 4.29 8.64 10.21; 4.82 7.14 12.44; 4.35 8.91 14.53; 7.01 7.87 6.00; 7.56 6.33 8.02; 6.98 7.88 10.20; 7.54 6.35 12.32; -2.59 7.71 14.73; -0.08 7.10 6.00; 0.47 5.56 8.02; -0.07 7.10 10.17; 0.53 5.59 12.33; -0.08 7.08 14.33; 2.65 6.33 6.00; 3.20 4.79 8.02; 2.68 6.33 10.21; 3.19 4.81 12.32; 2.46 6.33 14.76; 5.38 5.56 6.00; 5.92 4.02 8.02; 5.37 5.58 10.20; 5.86 4.00 12.34; 5.29 5.42 14.34; 8.10 4.79 6.00; 8.65 3.25 8.02; 8.10 4.79 10.18; -1.15 3.22 12.33; 8.11 4.77 14.21; 1.01 4.02 6.00; 1.56 2.48 8.02; 1.01 4.01 10.19; 1.56 2.48 12.37; 1.13 4.15 14.34; 3.74 3.25 6.00; 4.29 1.70 8.02; 3.72 3.26 10.19; 4.26 1.74 12.32; 3.92 3.21 14.69; 6.47 2.48 6.00; 7.01 0.93 8.02; 6.47 2.48 10.17; 7.06 0.98 12.34; 6.44 2.53 14.34; 9.19 1.70 6.00; 9.74 0.16 8.02; 9.21 1.69 10.20; 9.71 0.15 12.37; 9.06 1.81 14.64; 2.10 0.93 6.00; -0.62 8.65 8.02; 2.09 0.94 10.19; -0.69 8.60 12.31; 2.02 0.77 14.26"}, "run_times": ["structure search with the learned potential PET-MAD and D3 (200 atoms): 865 s on 16 vCPUs (AMD EPYC).", "r²SCAN+rVV10 relaxation of the stack in our DFT code (200 atoms): 2,023 s on 32 vCPUs (AMD EPYC).", "r²SCAN+rVV10 gating of the stack with frozen ions in our DFT code, 2 runs (200 atoms): 1,613 to 1,799 s each on 60 vCPUs (Intel Xeon).", "r²SCAN+rVV10 gating of the stack with relaxed ions in our DFT code (200 atoms): 8,095 s on 60 vCPUs (Intel Xeon).", "r²SCAN+rVV10 dielectric response of the bulk crystal in our DFT code (40 atoms): 202 s on 32 vCPUs (AMD EPYC)."]}